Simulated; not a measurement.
{"fragment": "IrH(CO)3", "formula": "IrC3HO3", "face": "Ir(111)", "about": "Part of a network of reactions for the thermal atomic layer deposition of Ir on itself. The slab was cut from the crystal at rev-vdW-DF2's lattice (a = 3.859 Å), and is 11.1 Å thick, with its lowest 67% of atoms held. In rev-vdW-DF2's tests of this slab with Cl, CO and an adatom, a finer k-mesh than the energies' moved an energy of adsorption by up to 0.02 eV (1.0%), a wider cell (where the site was the same) by 0.05 eV (2.3%), and more held layers by 0.06 eV (2.9%), where the percentages are of those energies' mean size.", "method": "Plane-wave PAW DFT. rev-vdW-DF2 made the structures and vibrations, from starts that learned potentials proposed, and r²SCAN+rVV10, optB88-vdW and RPBE are single points on those structures. optB88-vdW is close kin to rev-vdW-DF2, so their agreement shows little, and RPBE has no dispersion, so it binds large fragments too weakly. A star marks what is adsorbed. Each fragment is alone in its cell on a clean face, where a film that grows is crowded and rough. Energies are electronic, with no zero-point energy unless they say so. The slab is Ir96, with its lowest 64 atoms held, in a cell of 1.03 nm² by 30 Å, with a dipole correction. Its k-mesh is 2×2 shifted for structures and 3×3 shifted for energies, which are extrapolated from a Gaussian smearing of 0.2 eV. Each energy had a search for lower electronic states. rev-vdW-DF2's also tested for a magnet, and the other methods have spin only where it found one. Free molecules and solids were relaxed in rev-vdW-DF2 too, in cells and meshes of their own, and each method has one cutoff for them and the slab. Atoms count as bonded within 1.22 times the sum of their covalent radii plus 0.1 Å, and hollows of different stacking aren't told apart. Wavenumbers are with the slab held still, so by the reduced mass the stretch of a bond to one of its atoms is too low, by up to about half where that atom is much the lighter.", "search": "The learned potential PET-MAD relaxed 112 starts, which were made by docking it at random sites. It then tried 96 changes to the lowest. Another learned potential relaxed 144 more starts. DFT relaxed 5 of the proposed structures.", "known_errors": ["Against 9 binding energies of H, O and small molecules on Ru, Rh and Ir, derived from measurements, the mean absolute error was 0.33 eV (29% of the mean size) in rev-vdW-DF2, 0.49 (43%) in r²SCAN+rVV10, 0.33 (29%) in optB88-vdW and 0.29 (25%) in RPBE. In rev-vdW-DF2, all of them were too strong. RPBE's error is mostly that of NH₃ and two alkanes, which it binds too weakly or not at all. In rev-vdW-DF2, 7 differences between them of over 0.2 eV (0.61 on average) were 25% off, and 100% had the right sign. So rev-vdW-DF2 missed our pass mark (0.2 eV and 25%, with differences under 50% off and 85% right in sign). Trends between faces are barely tested. No measured case had a halogen, a precursor or a large ligand, or was on Mo or a compound.", "In all 26 whole reactions that were checked against tabulated enthalpies (of metal halides, carbonyls and RuO₄), all four methods put the way from the gaseous precursor to the film too far uphill, by a mean 1.6 to 1.9 eV a molecule (47% to 57% of the mean size). Their spread doesn't show this error, and how it's shared among the steps is unknown.", "A random 75 early fragments were searched again, about three times as hard and from another seed. In rev-vdW-DF2 that found a state over 0.1 eV lower (3% of a mean formation energy) in 6 of them, by at most 0.8 eV. The larger ones among them had had about 50 to 65 starts on PET-MAD, where later ones have 112."], "first_starts_that_became_something_else_on_PET-MAD": {"Ir(CO)3* + H*": 20, "IrH(CO)2* + CO*": 20, "Ir(CO)2* + CO* + H*": 3}, "formation_energy_eV": {"reaction": "Ir(solid) + 3 CH4(g) + 3 H2O(g) → IrH(CO)3* + 8.5 H2(g)", "rev-vdW-DF2": 3.41, "r²SCAN+rVV10": 3.75, "optB88-vdW": 3.15, "RPBE": 4.35, "range": "1.20 eV, 33% of their mean size (0.60 eV without RPBE)", "signs": "agree"}, "in_rev-vdW-DF2": {"bonded": "Ir to 3 Ir; C to 1 Ir; H to 1 Ir", "bonds_to_the_slab_Å": {"Ir1–Ir(s)": [2.63, 2.75, 2.94], "C6–Ir(s)": [1.96], "H8–Ir(s)": [1.69]}, "own_bonds_Å": {"Ir1–C2": 1.88, "C2–O3": 1.15, "Ir1–C4": 1.89, "C4–O5": 1.15, "Ir1–C6": 2.17, "C6–O7": 1.18, "Ir1–H8": 1.88}, "bader_charge_e": -0.04, "bader_charges_e": {"Ir1": 0.49, "C2": 0.99, "O3": -1.08, "C4": 0.98, "O5": -1.08, "C6": 0.87, "O7": -1.08, "H8": -0.12}, "work_function_eV": {"clean": 5.75, "with_it": 5.75}, "d_band_centre_of_the_bonded_atoms_when_clean_eV": -2.13, "largest_move_of_a_slab_atom_Å": 0.23, "wavenumbers_cm-1": "35 39 52 65 73 80 89 129 214 342 380 398 418 439 467 477 494 517 540 1012 1665 1826 2007 2053", "poses_and_their_eV_above_it_on_the_structures_mesh": [["Ir to 3 Ir; C to 1 Ir; H to 1 Ir", 0.0], ["Ir to 3 Ir; C to 1 Ir; C to 3 Ir; H to 1 Ir", 0.02], ["Ir to 3 Ir; C to 1 Ir (×2); H to 1 Ir", 0.15], ["Ir to 3 Ir; H to 1 Ir", 0.4]], "structure_Å": "Ir1 0.00 0.00 2.29; C2 -0.85 -1.46 3.12; O3 -1.38 -2.33 3.65; C4 0.21 0.94 3.93; O5 0.27 1.50 4.93; C6 1.95 -0.95 2.19; O7 2.59 -1.27 3.12; H8 0.64 1.68 1.74; Ir(s) 1.88 -0.92 0.23; Ir(s) 0.50 1.51 0.06; Ir(s) -0.92 -0.94 0.01"}, "run_times": ["a search for a fragment's poses with the learned potential PET-MAD (104 atoms): 1,653 s on 16 vCPUs (AMD EPYC).", "relaxations with a learned potential, and not DFT (104 atoms): 16 s on one shared H100.", "rev-vdW-DF2 relaxation of a slab, 6 runs (96 to 104 atoms): 58 to 458 s each on 16 vCPUs (AMD EPYC).", "rev-vdW-DF2 single point on a slab, with a search for lower electronic states, 4 runs (96 to 104 atoms): 37 to 1,017 s each on 16 vCPUs (AMD EPYC).", "r²SCAN+rVV10 single point on a slab, with a search for lower electronic states, 2 runs (96 to 104 atoms): 276 to 506 s each on 16 vCPUs (AMD EPYC).", "optB88-vdW single point on a slab, with a search for lower electronic states, 2 runs (96 to 104 atoms): 70 to 128 s each on 16 vCPUs (AMD EPYC, Intel Xeon).", "RPBE single point on a slab, with a search for lower electronic states, 2 runs (96 to 104 atoms): 52 to 86 s each on 16 vCPUs (AMD EPYC).", "rev-vdW-DF2 force constants of an adsorbate by finite differences in the DFT code, 2 runs (104 atoms): 904 to 1,075 s each on 16 vCPUs (AMD EPYC)."]}